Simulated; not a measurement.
{"formula": "KPdPS4", "space_group": "I4/mcm", "property": "relaxed structure and formation energy", "method": {"name": "r²SCAN+rVV10", "program": "dft"}, "notes": ["A learned potential took the relaxation's first steps, and DFT finished it. No distortion of lower symmetry was looked for, except any that an order of spins or orbitals brings, so the crystal may be unstable against one.", "The hull is built from a list of measured and predicted phases of these elements, in the same method. Most of those were relaxed by a learned potential and then loosely by DFT, which in a few left the potential's cell as it was.", "In our tests the cohesive energies of 22 transition metals missed by 0.4 eV per atom on average, and a compound carries its elements' errors in proportion.", "The gap in r²SCAN+rVV10 is typically 20 to 30% too narrow, by our tests."], "structure": {"cell": {"a": 7.76, "c": 12.323}, "sites": [["K", "4a", 0, 0, 0.25], ["Pd", "4d", 0, 0.5, 0], ["P", "4b", 0, 0.5, 0.25], ["S", "16l", 0.1418, 0.6418, 0.1412]], "relaxed_in": "r²SCAN+rVV10", "before_relaxation": {"source": "a calculated one from the Open Quantum Materials Database", "space_group": "I4/mcm", "cell": {"a": 8.006, "c": 12.412}, "sites": [["K", "4a", 0, 0, 0.25], ["Pd", "4d", 0, 0.5, 0], ["P", "4b", 0, 0.5, 0.25], ["S", "16l", 0.1378, 0.6378, 0.1416]]}}, "values": {"formation_energy_eV_per_atom": -0.726, "energy_above_hull_meV_per_atom": 0, "cohesive_energy_eV_per_atom": 3.76, "band_gap_eV": 1.52, "gap_is_direct": false, "least_direct_gap_eV": 1.69, "density_g_per_cm3": 2.73, "volume_Å3_per_atom": 26.5, "magnetic_order": "none", "dimensions_of_bonding": 3, "is_polar": false, "nearest_neighbours_Å": {"P–S": 2.05, "Pd–S": 2.33, "K–S": 3.28}, "neighbours": {"K": "8 S at 3.28 Å", "Pd": "4 S at 2.33 Å [PdS₄ square, angles 84 to 96°]", "P": "4 S at 2.05 Å", "S": "1 P at 2.05 Å, 1 Pd at 2.33 Å (P–S–Pd 89°) and 2 K at 3.28 Å"}, "lowest_mixture_of_other_formulas": [{"formula": "K2PdP2S6", "space_group": "Pnma", "share_of_atoms": 0.786, "formation_energy_eV_per_atom": -0.808, "structure_is_from": "the Materials Project"}, {"formula": "PdS2", "space_group": "Pbca", "share_of_atoms": 0.214, "formation_energy_eV_per_atom": -0.343, "structure_is_from": "the Materials Project"}], "energy_above_that_mixture_meV_per_atom": -17}, "notes_on_the_results": {"notes": ["Through its 4 S, Pd shares edges with 2 P. Through its 4 S, P shares edges with 2 Pd. That count leaves out K.", "The formation energy is relative to bcc K, fcc Pd (ferromagnetic in r²SCAN+rVV10, unlike the real metal; the moments lower that metal by about 10 meV per Pd atom), black P (measured enthalpies usually start from red P or else from white P, which lies higher) and orthorhombic S₈.", "Another structure of this formula, one from the Materials Project in space group P4_2/mnm, lies 8 meV per atom above the crystal.", "The relaxed crystal is itself among the listed phases, one from OQMD.", "No moments survive from a start with parallel spins.", "The band gap is indirect, from the zone-boundary point k = (0, 0, 1) to the zone-boundary point k = (0.5, 0.5, 0). The least direct gap lies at the zone-boundary point k = (0.5, 0.5, 0). Here k is in the reciprocal axes of the conventional cell."], "on_the_method": {"known_error": "On compounds with a large volume per atom in our tests, it missed measured formation enthalpies by 0.06 eV per atom and volumes by 1.7% on average. Its competing phases and elements may have used any of our builds. Put on one zero, their energies agreed within 0.13 meV per atom in nine of ten, but about one magnetic run in fifty ended in another state."}}, "run_times": {"relaxation_and_ground_state": ["The learned potential PET-MAD, first guess at the structure, which DFT may not use (14 atoms): 14 s on 4 vCPUs (AMD EPYC).", "r²SCAN+rVV10 single point, 2 runs (14 atoms): 17 s (5×5×5 k-mesh) and 28 s (3×3×3 k-mesh, spin-polarised) on 4 vCPUs (Intel Xeon).", "r²SCAN+rVV10 relaxation (14 atoms, 3×3×3 k-mesh, 6 steps): 22 s on 4 vCPUs (Intel Xeon).", "r²SCAN+rVV10 single point with band energies (14 atoms, 3×3×3 k-mesh, bands at 30 k-points): 6 s on 16 vCPUs (Intel Xeon).", "r²SCAN+rVV10 single point with band energies (14 atoms, 3×3×3 k-mesh, bands at 7 k-points): 13 s on 4 vCPUs (Intel Xeon).", "Together these used 7.9 vCPU-minutes."]}}